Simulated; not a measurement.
{"formula": "Rb3K4NaCl8", "space_group": "R-3m", "property": "effective masses", "method": {"name": "r²SCAN+rVV10 without spin–orbit coupling or phonons, as the bare bands' conductivity masses, averaged over each edge's carriers at 300 K", "program": "The DFT code and BoltzTraP2 26.3.1", "known_error": "We have no test on bands as narrow as its holes', whose masses depend strongly on the functional, and whose real carriers often hop as small polarons, while in our tests the electrons' masses of 12 semiconductors were 8% off HSE06's."}, "notes": ["A carrier's mass is the harmonic mean over directions.", "The distance to the next band is the least at one k-point, among the states within 0.1 eV of the edge.", "The calculated cell is nearly 4 copies of a smaller one. That folds the bands, so the next band can be the same one, brought from another wavevector.", "The remaining notes are on the crystal's structure and ground state.", "The gap of a halide in r²SCAN+rVV10 is typically 25 to 35% too narrow, by our tests."], "structure": {"cell": {"a": 8.903, "c": 21.786}, "sites": [["Rb", "9d", 0.5, 0, 0.5], ["K", "3a", 0, 0, 0], ["K", "9e", 0.5, 0, 0], ["Na", "3b", 0, 0, 0.5], ["Cl", "6c", 0, 0, 0.2548], ["Cl", "18h", 0.1576, 0.8424, 0.5832]], "relaxed_in": "r²SCAN+rVV10", "starting_structure": "a calculated one from the Alexandria database"}, "values": {"electron_mass_mₑ": 0.45, "electron_density_of_states_mass_mₑ": 0.44, "effective_density_of_conduction_states_at_300_K_per_cm3": 7.4e+18, "distance_to_the_next_conduction_band_eV": 1.09, "hole_mass_mₑ": 3.7, "hole_masses_by_direction_mₑ": {"in the ab plane": 3.7, "along c": 3.8}, "hole_density_of_states_mass_mₑ": 7.2, "effective_density_of_valence_states_at_300_K_per_cm3": 4.8e+20, "distance_to_the_next_valence_band_eV": 0.0}, "ground_state": {"method": "r²SCAN+rVV10", "program": "dft", "energy_above_hull_meV_per_atom": 27, "magnetic_order": "none"}, "notes_on_the_results": {"notes": ["Three bands meet at the valence top, to within 5 meV."]}, "run_times": {"this_property": ["r²SCAN+rVV10 single point with band energies, 5 runs (16 atoms, 3×3×3 k-mesh): from 14 s (bands at 19 k-points) to 47 s (bands at 320 k-points) on 16 vCPUs (Intel Xeon), summing to 2.4 min.", "BoltzTraP2, band interpolation and Boltzmann transport (16 atoms, 18 bands, 337 irreducible k-points): 5 s on 4 vCPUs (AMD EPYC).", "Together these used 39 vCPU-minutes."]}}